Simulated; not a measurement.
{"formula": "CaTe2O5", "space_group": "Pbcn", "property": "refractive index and optical absorption", "method": {"name": "r²SCAN by independent particles, moved to HSE06's gap, without excitons, local fields, phonons or spin–orbit coupling", "program": "dft", "known_error": "In our tests on 54 crystals with direct gaps over 1.2 eV, it missed the refractive index measured below the gap by 3% on average, while Abbe numbers were about a quarter too high, and absorption near the edge was often only half the measured."}, "notes": ["If p, d or f levels of Te form a band edge, spin–orbit coupling mixes them, which can brighten a weak or forbidden transition, though not one that parity forbids, and can shrink the spread between polarisations.", "The onsets share the error of HSE06's gap. In our tests on 150 semiconductors to which it gave 1 to 4 eV, HSE06 missed the measured gap by 0.3 eV on average, and was up to about 1 eV too narrow in ionic ones.", "The remaining notes are on the crystal's structure and ground state.", "The gap in r²SCAN is typically 20 to 30% too narrow, by our tests."], "structure": {"cell": {"a": 7.443, "b": 11.475, "c": 6.545}, "sites": [["Ca", "4c", 0, 0.057, 0.25], ["Te", "8d", 0.1276, 0.3415, 0.0295], ["O", "4c", 0, 0.4262, 0.25], ["O", "8d", 0.1654, 0.0699, 0.5503], ["O", "8d", 0.1962, 0.2145, 0.1856]], "relaxed_in": "r²SCAN", "starting_structure": "a calculated one from the Alexandria database"}, "values": {"refractive_index_at_long_wavelengths": 1.92, "electronic_permittivity": 3.69, "refractive_index_at_589_nm": 1.98, "refractive_index_at_589_nm_by_polarisation": {"along a": 1.95, "along b": 2.0, "along c": 1.97}, "birefringence_at_long_wavelengths": 0.04, "birefringence_at_589_nm": 0.045, "abbe_number": 23, "onset_of_direct_absorption_at_1_per_μm_eV": 4.11, "onset_above_band_gap_eV": 0.21, "onset_of_direct_absorption_at_10_per_μm_eV": 4.55, "direct_absorption_at_589_nm_per_μm": 0, "efficiency_of_an_ideal_solar_cell_0.5_μm_thick_by_direct_absorption_percent": 0.0}, "ground_state": {"method": "r²SCAN", "program": "dft", "energy_above_hull_meV_per_atom": 28, "magnetic_order": "none"}, "notes_on_the_results": {"notes": ["Every transition is moved up by 0.70 eV, which makes the least direct gap 3.90 eV, as in HSE06. That is also its band gap.", "The transition across r²SCAN's least direct gap, at Γ, is forbidden or nearly so: its Kane energy 2|p|²/m is under 0.01 eV. The first transition at that point whose mean Kane energy is 1 eV or more lies 0.69 eV higher.", "Some polarisation reaches 1 per μm at 4.07 eV, and at 4.42 eV all of them do, a spread of 0.35 eV. By axis, it is first reached at 4.07 eV along a, 4.42 eV along b and 4.27 eV along c.", "Up to 11 eV, the mean ε₂, smoothed by 0.1 eV, has peaks of 4.0 at 5.6 eV, 4.4 at 6.4 eV, 3.9 at 8.7 eV and 3.4 at 9.9 eV.", "The remaining notes are on the crystal's structure and ground state.", "The crystal lies 28 meV per atom above another structure of this formula, a measured one (COD 2016767) in space group P2_1/c."]}, "run_times": {"this_property": ["HSE06 single point with band energies (32 atoms, 12 k-points, bands at 3 k-points): 21 s on 16 vCPUs (AMD EPYC).", "r²SCAN single point with independent-particle optics (32 atoms, 36 k-points, 18-point k-mesh for the optics, 276 bands, k·p interpolation between the k-points): 92 s on 4 vCPUs (AMD EPYC).", "r²SCAN single point with independent-particle optics (32 atoms, 36 k-points, 1 k-point for the optics, 75 empty bands): 33 s on 4 vCPUs (AMD EPYC).", "Together these used 14 vCPU-minutes."]}}